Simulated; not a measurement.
{"formula": "Ca2Pt2Cu", "space_group": "C2/c", "property": "relaxed structure and formation energy", "method": {"name": "r²SCAN", "program": "our DFT code", "known_error": "On alloys and other crystals with few anions or none in our tests, it missed measured formation enthalpies by 0.05 eV per atom and volumes by 1.5% on average. Its competing phases and elements may have used any of our builds. Put on one zero, their energies agreed within 0.13 meV per atom in nine of ten, but about one magnetic run in fifty ended in another state."}, "notes": ["A learned potential took the relaxation's first steps, and DFT finished it. No distortion of lower symmetry was looked for, except any that an order of spins or orbitals brings, so the crystal may be unstable against one.", "The values with spin–orbit coupling rest on a further run, with no atom moved. All the others leave it out. In our tests on six compounds, our DFT code and VASP differed by 0.01 eV per atom on average in the coupling's effect on the formation energy.", "The hull is built from a list of measured and predicted phases of these elements, in the same method. Most of those were relaxed by a learned potential and then loosely by DFT, which in a few left the potential's cell as it was.", "In our tests the cohesive energies of 22 transition metals missed by 0.4 eV per atom on average, and a compound carries its elements' errors in proportion.", "The states at the Fermi level are averaged over about 0.1 eV.", "The formation energy is relative to fcc Ca, fcc Pt and fcc Cu."], "values": {"formation_energy_eV_per_atom": -0.801, "energy_above_hull_meV_per_atom": 27, "cohesive_energy_eV_per_atom": 4.69, "band_gap_eV": 0.0, "states_at_fermi_level_per_eV_per_atom": 0.32, "unenhanced_sommerfeld_coefficient_mJ_per_K2_per_mol_of_atoms": 0.76, "density_g_per_cm3": 8.71, "volume_Å3_per_atom": 20.36, "magnetic_order": "none", "formation_energy_with_spin_orbit_eV_per_atom": -0.77, "band_gap_with_spin_orbit_eV": 0.0, "states_at_fermi_level_with_spin_orbit_per_eV_per_atom": 0.35, "dimensions_of_bonding": 3, "is_polar": false, "nearest_neighbours_Å": {"Pt–Cu": 2.54, "Ca–Pt": 2.96}, "neighbours": {"Ca": "6 Pt at 2.96 to 3.11 Å, 4 Cu (1 at 3.27, 2 at 3.29 and 1 at 3.41 Å) and 5 Ca (2 at 3.49, 1 at 3.60 and 2 at 3.64 Å)", "Pt": "2 Cu at 2.54 and 2.56 Å, 2 Pt at 2.69 and 2.86 Å and 6 Ca at 2.96 to 3.11 Å", "Cu": "4 Pt (2 at 2.54 and 2 at 2.56 Å) and 8 Ca (2 at 3.27, 4 at 3.29 and 2 at 3.41 Å) [distorted icosahedron]"}, "lowest_mixture_of_other_formulas": [{"formula": "CaPtCu", "space_group": "Imma", "share_of_atoms": 0.45, "formation_energy_eV_per_atom": -0.696, "structure_is_from": "Alexandria"}, {"formula": "Ca2Pt3Cu", "space_group": "R-3m", "share_of_atoms": 0.3, "formation_energy_eV_per_atom": -0.889, "structure_is_by_analogy": true}, {"formula": "Ca3Pt2", "space_group": "R-3", "share_of_atoms": 0.25, "formation_energy_eV_per_atom": -0.911, "structure_is_from": "the Materials Project"}], "energy_above_that_mixture_meV_per_atom": 6}, "structure": {"cell": {"a": 9.64, "b": 5.5, "c": 7.905, "beta": 103.76}, "sites": [["Ca", "8f", 0.1512, 0.1359, 0.1528], ["Pt", "8f", 0.1284, 0.3676, 0.5045], ["Cu", "4e", 0, 0.6357, 0.25]], "relaxed_in": "r²SCAN", "before_relaxation": {"source": "a calculated one from the Alexandria database", "space_group": "C2/c", "cell": {"a": 9.75, "b": 5.546, "c": 7.963, "beta": 103.85}, "sites": [["Ca", "8f", 0.1509, 0.1367, 0.1526], ["Pt", "8f", 0.1289, 0.3666, 0.5038], ["Cu", "4e", 0, 0.6392, 0.25]]}}, "notes_on_the_results": {"notes": ["The crystal lies 27 meV per atom above another structure of this formula, one from Alexandria in space group Immm. That structure has a formation energy of −0.828 eV per atom and 20.3 Å³ per atom, and is listed with 5 atoms in its primitive cell. On its own mesh of k-points, that structure's gap is zero in r²SCAN.", "No lower state came from starting with parallel spins."]}, "run_times": {"relaxation_and_ground_state": ["The learned potential PET-MAD, first guess at the structure, which DFT may not use (10 atoms): 10 s on 4 vCPUs (AMD EPYC).", "Our DFT code, r²SCAN single point, 2 runs (10 atoms): 12 s (192 k-points, light settings) and 25 s (48 k-points, spin-polarised) on 4 vCPUs.", "Our DFT code, r²SCAN single point, 3 runs (10 atoms): from 6 s (192 k-points, spin-polarised, light settings) to 23 s (450 k-points) on 16 vCPUs, summing to 35 s.", "Our DFT code, r²SCAN relaxation (10 atoms, 200 k-points, 5 steps): 8 s on 16 vCPUs (AMD EPYC).", "Our DFT code, r²SCAN single point with band energies (10 atoms, 240 k-points, bands at 297 k-points): 23 s on 16 vCPUs (AMD EPYC).", "Our DFT code, r²SCAN single point with density of states (10 atoms, 108 k-points, 864-point k-mesh for the density of states): 12 s on 16 vCPUs (AMD EPYC).", "Our DFT code, r²SCAN+SOC single point with density of states (10 atoms, 108 k-points, 864-point k-mesh for the density of states): 40 s on 16 vCPUs (AMD EPYC).", "Together these used 35 vCPU-minutes."]}}